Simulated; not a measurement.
{"formula": "Y9Ga5S21", "space_group": "R3", "property": "electric field gradients and quadrupole couplings", "method": {"name": "r²SCAN", "program": "dft", "known_error": "In our tests on 74 crystals, 83 quadrupole couplings of various elements lay typically 10% from the measured ones, and within 25% four times in five, though small ones can be far off."}, "notes": ["The gradients are for atoms at rest. Vzz is the tensor's principal value of largest size. A coupling is the size of eQVzz/h, for the isotope's tabulated quadrupole moment Q (Stone, IAEA, INDC(NDS)-0833, 2021). A site's number counts its element's sites in the structure's order.", "The remaining notes are on the crystal's structure and ground state.", "The gap in r²SCAN is typically 20 to 30% too narrow, by our tests."], "values": {"sites": {"Y1": {"Vzz_1e21_V_per_m2": -4.65, "asymmetry": 0.28}, "Y2": {"Vzz_1e21_V_per_m2": -5.35, "asymmetry": 0.23}, "Y3": {"Vzz_1e21_V_per_m2": -5.53, "asymmetry": 0.38}, "Y4": {"Vzz_1e21_V_per_m2": -5.01, "asymmetry": 0.22}, "Y5": {"Vzz_1e21_V_per_m2": -5.06, "asymmetry": 0.52}, "Y6": {"Vzz_1e21_V_per_m2": -5.79, "asymmetry": 0.21}, "Ga1": {"Vzz_1e21_V_per_m2": 0.24, "asymmetry": 0.0, "Vzz_axis": "along c", "isotope": "69Ga", "quadrupole_coupling_size_MHz": 0.991, "highest_NQR_line_MHz": 0.495}, "Ga2": {"Vzz_1e21_V_per_m2": 12.0, "asymmetry": 0.0, "Vzz_axis": "along c", "isotope": "69Ga", "quadrupole_coupling_size_MHz": 49.6, "highest_NQR_line_MHz": 24.8}, "Ga3": {"Vzz_1e21_V_per_m2": 0.25, "asymmetry": 0.0, "Vzz_axis": "along c", "isotope": "69Ga", "quadrupole_coupling_size_MHz": 1.05, "highest_NQR_line_MHz": 0.526}, "Ga4": {"Vzz_1e21_V_per_m2": 12.0, "asymmetry": 0.0, "Vzz_axis": "along c", "isotope": "69Ga", "quadrupole_coupling_size_MHz": 49.7, "highest_NQR_line_MHz": 24.9}, "Ga5": {"Vzz_1e21_V_per_m2": 1.04, "asymmetry": 0.79, "Vzz_axis": "at 65° to its shortest bond (to S)", "isotope": "69Ga", "quadrupole_coupling_size_MHz": 4.29, "highest_NQR_line_MHz": 2.36}, "Ga6": {"Vzz_1e21_V_per_m2": 1.25, "asymmetry": 0.48, "Vzz_axis": "towards a neighbouring S", "isotope": "69Ga", "quadrupole_coupling_size_MHz": 5.15, "highest_NQR_line_MHz": 2.67}, "S1": {"Vzz_1e21_V_per_m2": 8.05, "asymmetry": 0.06, "isotope": "33S", "quadrupole_coupling_size_MHz": 13.5, "highest_NQR_line_MHz": 6.76}, "S2": {"Vzz_1e21_V_per_m2": 8.04, "asymmetry": 0.06, "isotope": "33S", "quadrupole_coupling_size_MHz": 13.5, "highest_NQR_line_MHz": 6.75}, "S3": {"Vzz_1e21_V_per_m2": 7.79, "asymmetry": 0.29, "isotope": "33S", "quadrupole_coupling_size_MHz": 13.1, "highest_NQR_line_MHz": 6.62}, "S4": {"Vzz_1e21_V_per_m2": 6.28, "asymmetry": 0.19, "isotope": "33S", "quadrupole_coupling_size_MHz": 10.5, "highest_NQR_line_MHz": 5.3}, "S5": {"Vzz_1e21_V_per_m2": 3.57, "asymmetry": 0.55, "isotope": "33S", "quadrupole_coupling_size_MHz": 6.0, "highest_NQR_line_MHz": 3.15}, "S6": {"Vzz_1e21_V_per_m2": 5.95, "asymmetry": 0.46, "isotope": "33S", "quadrupole_coupling_size_MHz": 9.98, "highest_NQR_line_MHz": 5.17}, "S7": {"Vzz_1e21_V_per_m2": 5.85, "asymmetry": 0.31, "isotope": "33S", "quadrupole_coupling_size_MHz": 9.82, "highest_NQR_line_MHz": 4.99}, "S8": {"Vzz_1e21_V_per_m2": 6.5, "asymmetry": 0.2, "isotope": "33S", "quadrupole_coupling_size_MHz": 10.9, "highest_NQR_line_MHz": 5.49}, "S9": {"Vzz_1e21_V_per_m2": 3.61, "asymmetry": 0.56, "isotope": "33S", "quadrupole_coupling_size_MHz": 6.06, "highest_NQR_line_MHz": 3.18}, "S10": {"Vzz_1e21_V_per_m2": 6.61, "asymmetry": 0.12, "isotope": "33S", "quadrupole_coupling_size_MHz": 11.1, "highest_NQR_line_MHz": 5.56}, "S11": {"Vzz_1e21_V_per_m2": 7.77, "asymmetry": 0.22, "isotope": "33S", "quadrupole_coupling_size_MHz": 13.0, "highest_NQR_line_MHz": 6.58}, "S12": {"Vzz_1e21_V_per_m2": 6.39, "asymmetry": 0.25, "isotope": "33S", "quadrupole_coupling_size_MHz": 10.7, "highest_NQR_line_MHz": 5.42}, "S13": {"Vzz_1e21_V_per_m2": 5.99, "asymmetry": 0.46, "isotope": "33S", "quadrupole_coupling_size_MHz": 10.1, "highest_NQR_line_MHz": 5.2}, "S14": {"Vzz_1e21_V_per_m2": 5.51, "asymmetry": 0.02, "isotope": "33S", "quadrupole_coupling_size_MHz": 9.25, "highest_NQR_line_MHz": 4.63}}}, "structure": {"cell": {"a": 16.74, "c": 18.359}, "sites": [["Y", "9b", 0.0195, 0.8221, 0], ["Y", "9b", 0.0238, 0.8217, 0.3199], ["Y", "9b", 0.0282, 0.8261, 0.6592], ["Y", "9b", 0.1547, 0.4647, 0.4856], ["Y", "9b", 0.1581, 0.4658, 0.1655], ["Y", "9b", 0.1572, 0.4671, 0.8279], ["Ga", "3a", 0, 0, 0.2132], ["Ga", "3a", 0, 0, 0.4105], ["Ga", "3a", 0, 0, 0.7119], ["Ga", "3a", 0, 0, 0.9097], ["Ga", "9b", 0.0018, 0.3385, 0.6847], ["Ga", "9b", 0.0041, 0.668, 0.518], ["S", "9b", 0.0012, 0.333, 0.8958], ["S", "9b", 0.0025, 0.6682, 0.3957], ["S", "9b", 0.0103, 0.8816, 0.4596], ["S", "9b", 0.0097, 0.4609, 0.4026], ["S", "9b", 0.0108, 0.8889, 0.7944], ["S", "9b", 0.0126, 0.8824, 0.142], ["S", "9b", 0.0181, 0.4667, 0.7397], ["S", "9b", 0.0237, 0.4628, 0.0705], ["S", "9b", 0.1218, 0.0111, 0.2959], ["S", "9b", 0.1259, 0.7831, 0.9061], ["S", "9b", 0.1275, 0.0079, 0.959], ["S", "9b", 0.13, 0.7741, 0.2372], ["S", "9b", 0.1315, 0.0146, 0.6409], ["S", "9b", 0.1337, 0.7821, 0.5696]], "relaxed_in": "r²SCAN", "starting_structure": "a calculated one from the Materials Project"}, "ground_state": {"method": "r²SCAN", "program": "dft", "energy_above_hull_meV_per_atom": 28, "magnetic_order": "none"}, "notes_on_the_results": {"notes": ["By Löwdin's projections, Ga2's p orbital along the axis of Vzz holds 0.50 electrons, and the two across it 0.62 each on average; Ga4's p orbital along the axis of Vzz holds 0.50 electrons, and the two across it 0.62 each on average; Ga6's p orbital along the axis of Vzz holds 0.57 electrons, and the two across it 0.59 each on average. These counts move charge from anions to cations, so they compare only between sites with like neighbours, and to about 0.03 electron. In our tests an imbalance of under 0.2 electron followed the gradient poorly."]}, "run_times": {"this_property": ["r²SCAN single point with electric field gradients (70 atoms, 32 k-points): 74 s on 16 vCPUs (Intel Xeon).", "r²SCAN single point (70 atoms, 32 k-points): 3.0 min on 16 vCPUs (Intel Xeon).", "Together these used 68 vCPU-minutes."]}}